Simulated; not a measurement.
{"formula": "CrSnTaO6", "space_group": "P-31c", "property": "refractive index and optical absorption", "method": {"name": "r²SCAN+U by independent particles, moved to HSE06's gap, without excitons, local fields, phonons or spin–orbit coupling", "program": "dft", "known_error": "We have no test on magnets, and in our tests on 54 other crystals with direct gaps over 1.2 eV, it missed the refractive index measured below the gap by 3% on average."}, "notes": ["In a magnet one shift for all transitions is crude, and those within an ion's own shell, which colour many such crystals, are missing.", "The onsets share the error of HSE06's gap. In our tests on 44 magnetic insulators of 3d metals, HSE06 missed the measured gap, mostly an edge of absorption, by 0.7 eV on average, and was usually too wide.", "The remaining notes are on the crystal's structure and ground state.", "In our tests on oxides, the gap in r²SCAN with a U missed measured ones by 0.5 eV on average, and was about as often too wide as too narrow.", "r²SCAN+U can choose the wrong magnetic order, or give one to a crystal that really has none."], "caution": "Some of these results are doubtful; see the notes after them.", "structure": {"cell": {"a": 5.161, "c": 8.7}, "sites": [["Cr", "2b", 0, 0, 0], ["Sn", "2c", "1/3", "2/3", 0.25], ["Ta", "2d", "2/3", "1/3", 0.25], ["O", "12i", 0.0121, 0.3386, 0.6266]], "relaxed_in": "r²SCAN+U (U = 1 eV on Cr)", "starting_structure": "a calculated one from the Alexandria database"}, "values": {"refractive_index_at_long_wavelengths": 2.15, "electronic_permittivity": 4.62, "refractive_index_at_589_nm": 2.21, "refractive_index_at_589_nm_by_polarisation": {"across c": 2.24, "along c": 2.14}, "birefringence_at_long_wavelengths": 0.095, "birefringence_at_589_nm": 0.095, "abbe_number": 28, "onset_of_direct_absorption_at_1_per_μm_eV": 4.24, "onset_above_band_gap_eV": 0.17, "onset_of_direct_absorption_at_10_per_μm_eV": 4.93, "direct_absorption_at_589_nm_per_μm": 0, "efficiency_of_an_ideal_solar_cell_0.5_μm_thick_by_direct_absorption_percent": 0.0}, "ground_state": {"method": "r²SCAN+U", "program": "dft", "energy_above_hull_meV_per_atom": 177, "magnetic_order": "antiferromagnetic"}, "notes_on_the_results": {"notes": ["Every transition is moved up by 1.33 eV, which makes the least direct gap 4.17 eV, as in HSE06. The band gap in HSE06 is 4.07 eV, and without phonons nothing is absorbed between the two.", "The transition across r²SCAN+U's least direct gap is forbidden or nearly so: its Kane energy 2|p|²/m is under 0.01 eV. The first transition at that point whose mean Kane energy is 1 eV or more lies 2.31 eV higher.", "Some polarisation reaches 1 per μm at 4.22 eV, and at 4.36 eV all of them do, a spread of 0.14 eV. By axis, it is first reached at 4.26 eV across c and 4.23 eV along c.", "Up to 11 eV, the mean ε₂, smoothed by 0.1 eV, has a peak of 7.7 at 6.7 eV.", "The order of its spins splits polarisations that the given structure makes alike, so the spread of the onsets is unsure, and the birefringence may owe something to that order."]}, "run_times": {"this_property": ["HSE06 single point with band energies (36 atoms, 16 k-points, bands at 4 k-points, spin-polarised): 98 s on 16 vCPUs (AMD EPYC).", "r²SCAN+U single point with independent-particle optics (36 atoms, 160 k-points, 288 bands, k·p interpolation between the k-points, spin-polarised): 4.4 min on 16 vCPUs (AMD EPYC).", "r²SCAN+U single point with independent-particle optics (36 atoms, 160 k-points, 1 k-point for the optics, 93 empty bands, spin-polarised): 73 s on 16 vCPUs (AMD EPYC).", "Together these used 1.9 vCPU-hours."]}}